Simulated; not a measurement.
{"property": "hyperfine couplings of a paramagnetic defect, as ESR and ENDOR would see them", "host": "diamond", "formula": "C", "defect": "Pd on a site of C", "symbol": "Pd_C", "charge": -1, "spin_S": "3/2", "method": "Every coupling is calculated by DFT, and not measured, in the plane-wave PAW program VASP 6.6.1 (a patched build), with the tensors as in Szász, Hornos, Marsman and Gali (Phys. Rev. B 88, 075202). Each is under its method's name: the screened hybrid HSE06; DD-PBE0, an unscreened hybrid with a share of 1/ε∞ = 0.173 of exact exchange (with ε∞ from r²SCAN in our DFT code); the meta-GGA r²SCAN; or the GGA PBEsol. With less exact exchange a trapped carrier tends to spread further. The cell has 216 sites, on r²SCAN's lattice from our DFT code, with the Γ point alone, a cutoff of 400 eV and the PAW files C and Pd_sv_GW. The starting structure and the spin came from an earlier search over sites, shapes and spins, in r²SCAN and HSE06 in our DFT code. HSE06 relaxed it at that spin, aiming at forces under 0.05 eV/Å. Each method was then made self-consistent at that one structure and spin, from HSE06's orbitals. The contact term includes VASP's perturbative term for the core's polarisation at C and Pd, which VASP finds with a GGA's potential in every method. No quadrupole coupling is given for Pd, as the field gradient there depends too much on the PAW file or on spin–orbit coupling. No zero-field splitting is given, since this method can't give one for spins on heavier atoms or on separate anions. The calculation is scalar-relativistic, with no spin–orbit coupling, and so has no g shift and no orbital term. It has no vibrations either. Nuclear spins, moments and abundances are from EasySpin's table, after Stone (IAEA INDC(NDS)-0658 and 0650).", "lab_check": "For transition-metal guests' own nuclei, the method missed its check against 28 measured couplings: HSE06's median error in a coupling's size was 39%, with 8 within 30%. DD-PBE0's was 39%, r²SCAN's 51% and PBEsol's 48%. Even the 16 d³ and d⁵ ions of V to Fe, which have little orbital moment, were all too small in size in HSE06, by 30 to 57%. The 5 d⁷ and d⁸ ions of Co, Ni and Cu, whose orbital term is left out, were all too large, by 15 to 216%. For nuclei other than transition-metal guests' own, the method passed its check against 73 measured couplings of 45 centres: HSE06's median error in a coupling's size was 7%, with 65 within 30%. DD-PBE0's was 7%, r²SCAN's 10% and PBEsol's 19%. HSE06's median error in 16 measured quadrupole couplings' sizes was 8%, and 58 of 71 centres had the point group of their source's model. Signs weren't checked, and many of the measured values were read from abstracts or from others' tables. Another 8 measured centres have no finished calculation.", "known_error": "In tests in HSE06 on a few centres, the largest coupling of the atom with the most spin changed by up to 7% in a cell twice as large (5 centres, in SiC, AlN, Si₃N₄ and HfO₂), by up to 3% with a higher cutoff and finer grids (9 centres), and by under 1% when relaxed further (10). In the first two of those tests, weaker couplings changed by up to 11% and 6%. All of those were at the Γ point. For five more centres in smaller cells of InGaZnO₄, In₂O₃ and ZnO, three of them at a mean-value point, the higher cutoff and finer grids changed none by over 4%. In narrower gaps the spin reaches further, and the errors are larger: for Se⁺ in Si, in PBEsol, 512 sites on a mesh changed the nearest Si's coupling by about 20%, and a weaker one by over a factor of two. Each PAW file was tested on a few small radicals or free ions, against all-electron X2C in PySCF in the same functional, with the coupling's operator by our own code. Each isotope below has VASP's error in a for the worst test with s-like spin, and for the worst with pure p or d spin, whose a comes from polarisation alone, where there was such a test. Those errors are percentages of the all-electron HSE06 value, and a positive one lies on the side away from zero. With p or d spin, much of r²SCAN's and PBEsol's difference from HSE06 in a is this error in the core's treatment, so b and the atoms' spins compare the functionals more fairly. The field gradients weren't tested in that way. Quadrupole couplings of B, Zn, Ga, Ge and In may be somewhat off. Searching 47 defects again, with three times the random moves, found a state that was over 0.1 eV lower at 5 of their 154 stable charges (3%), all in oxides.", "definitions": "Couplings are for H = S·A·I, with the state's whole spin S, and include the sign of the isotope's magnetic moment. The isotropic part a is the contact term. The axial part b is half of the dipolar principal value of largest size, so an axial tensor has a + 2b along its axis and a − b across it. At g = 2, 28.0 MHz splits a line by 1 mT. Vzz is the electric field gradient's principal value of largest size, and η is |Vxx − Vyy|/|Vzz|. In the methods other than HSE06, b and Vzz are from the principal values whose axes lie nearest to HSE06's. An atom's spin is the net spin, in electrons, of all the space that is nearer to it than to any other atom, so a vacancy's is shared among its neighbours. The parts by angular momentum are those within its PAW sphere, which misses much of a diffuse orbital and can take in some of a neighbour's. Places are in Å from the defect's middle. They and the axes are in the Cartesian frame of the primitive cell below. A small v is a vacancy.", "notes": ["Another state, with Sz = 1/2, was relaxed too, and in HSE06 lies 0.21 eV above this one. That one has opposed spins, and so is a mixture of spin states, whose own energies usually lie further apart.", "Spin lies in the d shell of Pd. Except in high-spin d⁵ and octahedral d³, the missing orbital term can change its couplings by up to a factor of three, or even their sign.", "A list of an atom's neighbours stops at twelve, so more can lie within its range of lengths."], "structure_in_HSE06": {"in_words": "One Pd lies on a 4-fold site of C, with 12 C at 1.87 to 2.58 Å.", "atoms_as_element_x_y_z_spin": ["Pd 0.00 0.00 0.00 0.87", "C 1.08 -1.08 -1.08 0.33", "C -1.08 1.08 -1.08 0.33", "C -1.08 -1.08 1.08 0.33", "C 1.08 1.08 1.08 0.33"]}, "spin_on_all_atoms_by_element": {"HSE06": {"C": 2.13, "Pd": 0.87}, "DD-PBE0": {"C": 2.15, "Pd": 0.85}, "r²SCAN": {"C": 2.18, "Pd": 0.82}, "PBEsol": {"C": 2.21, "Pd": 0.79}}, "isotopes": {"¹⁰⁵Pd": {"I": "5/2", "γ/2π_MHz/T": -1.959, "Q_barn": 0.66, "natural_abundance_percent": 22.33, "tests_on_radicals": {"with pure d spin": {"all_electron_a_in_HSE06_MHz": 134, "VASP's_error_percent": {"HSE06": 2, "r²SCAN": 11, "PBEsol": 0}}}}, "¹³C": {"I": "1/2", "γ/2π_MHz/T": 10.708, "natural_abundance_percent": 1.07, "tests_on_radicals": {"with s-like spin": {"all_electron_a_in_HSE06_MHz": 288, "VASP's_error_percent": {"HSE06": 1, "r²SCAN": 9, "PBEsol": 5}}, "with pure p spin": {"all_electron_a_in_HSE06_MHz": 83.2, "VASP's_error_percent": {"HSE06": 5, "r²SCAN": 40, "PBEsol": 19}}, "VASP's_error_in_b_in_HSE06_percent": 3}}}, "about_the_shells": "No symmetry was imposed on the runs. The approximate point group has those of the crystal's operations that keep the nearby atoms within 0.07 Å (0.2 Å in a flexible network, if its bonds match), and the main spins and their couplings within 15%, in HSE06 or on a mesh if one was run. Spins and tensors are averaged over it, since the supercell and its k-point often have less symmetry than the defect. Where they split like nuclei by more than that, the group found is too low. A shell is the nuclei of one element that lie about as far from the defect's middle and whose principal values match within about 5% of the largest, by symmetry or by chance. Its values are their mean, and its place, neighbours and axis are those of one of them. Only the defect's own atoms, those with the most spin and the most strongly coupled are given, and none that lies nearly as close to the defect's image in the next cell. The values are for one frozen structure, whose spin can be gathered on fewer atoms than ESR finds. A real centre that hops or tunnels between like distortions shows their average, and one on another of the host's sites may differ.", "approximate_point_group": "Td", "shells": [{"nucleus": "¹⁰⁵Pd", "count": 1, "role": "the defect's own and the one with the most spin in HSE06", "place_Å": "0.00 0.00 0.00", "neighbours": "12 C at 1.87 to 2.58 Å", "spin_on_each_atom": {"HSE06": 0.869, "DD-PBE0": 0.853, "r²SCAN": 0.821, "PBEsol": 0.793}, "spin_in_its_sphere_in_HSE06": {"s": -0.007, "p": 0.198, "d": 0.576, "f": 0.004}, "isotropic_a_MHz": {"HSE06": 42.3, "DD-PBE0": 37.3, "r²SCAN": 48.0, "PBEsol": 18.4}, "core's_part_of_a_in_HSE06_MHz": 9.52, "axial_b_MHz": {"HSE06": 0.0, "DD-PBE0": 0.0, "r²SCAN": 0.0, "PBEsol": 0.0}, "principal_values_in_HSE06_MHz": [42.3, 42.3, 42.3]}, {"nucleus": "¹³C", "count": 4, "place_Å": "-1.08 1.08 -1.08", "from_the_nearest_atom_with_the_most_spin_Å": 1.87, "neighbours": "3 C at 1.49 Å and 1 Pd at 1.87 Å", "spin_on_each_atom": {"HSE06": 0.329, "DD-PBE0": 0.324, "r²SCAN": 0.332, "PBEsol": 0.306}, "spin_in_its_sphere_in_HSE06": {"s": 0.013, "p": 0.21}, "isotropic_a_MHz": {"HSE06": 13.6, "DD-PBE0": 11.4, "r²SCAN": 18.9, "PBEsol": 6.36}, "core's_part_of_a_in_HSE06_MHz": -16.4, "axial_b_MHz": {"HSE06": 13.1, "DD-PBE0": 12.9, "r²SCAN": 13.8, "PBEsol": 12.0}, "principal_values_in_HSE06_MHz": [39.9, 0.47, 0.47], "axis_of_b_in_HSE06": "-0.58 0.58 -0.58"}, {"nucleus": "¹³C", "count": 12, "place_Å": "-2.71 0.89 -2.71", "from_the_nearest_atom_with_the_most_spin_Å": 3.93, "neighbours": "4 C at 1.52 to 1.55 Å", "spin_on_each_atom": {"HSE06": 0.029, "DD-PBE0": 0.029, "r²SCAN": 0.031, "PBEsol": 0.03}, "spin_in_its_sphere_in_HSE06": {"s": 0.005, "p": 0.016}, "isotropic_a_MHz": {"HSE06": 12.6, "DD-PBE0": 12.7, "r²SCAN": 14.2, "PBEsol": 13.2}, "core's_part_of_a_in_HSE06_MHz": -0.91, "axial_b_MHz": {"HSE06": 1.19, "DD-PBE0": 1.19, "r²SCAN": 1.24, "PBEsol": 1.17}, "principal_values_in_HSE06_MHz": [15.0, 11.5, 11.5], "axis_of_b_in_HSE06": "0.61 -0.50 0.61"}, {"nucleus": "¹³C", "count": 12, "place_Å": "-2.68 0.89 0.89", "from_the_nearest_atom_with_the_most_spin_Å": 2.96, "neighbours": "4 C at 1.54 to 1.56 Å", "spin_on_each_atom": {"HSE06": 0.017, "DD-PBE0": 0.017, "r²SCAN": 0.019, "PBEsol": 0.017}, "spin_in_its_sphere_in_HSE06": {"s": 0.002, "p": 0.01}, "isotropic_a_MHz": {"HSE06": 4.35, "DD-PBE0": 4.21, "r²SCAN": 4.97, "PBEsol": 3.65}, "core's_part_of_a_in_HSE06_MHz": -0.66, "axial_b_MHz": {"HSE06": -0.4, "DD-PBE0": -0.39, "r²SCAN": -0.4, "PBEsol": -0.37}, "principal_values_in_HSE06_MHz": [4.99, 4.51, 3.55], "axis_of_b_in_HSE06": "0.17 0.70 0.70"}, {"nucleus": "¹³C", "count": 12, "place_Å": "-1.82 0.02 -1.82", "from_the_nearest_atom_with_the_most_spin_Å": 2.58, "neighbours": "4 C at 1.49 to 1.56 Å", "spin_on_each_atom": {"HSE06": 0.01, "DD-PBE0": 0.011, "r²SCAN": 0.007, "PBEsol": 0.017}, "spin_in_its_sphere_in_HSE06": {"s": -0.002, "p": -0.009}, "isotropic_a_MHz": {"HSE06": -3.41, "DD-PBE0": -2.91, "r²SCAN": -3.49, "PBEsol": -1.63}, "core's_part_of_a_in_HSE06_MHz": 0.62, "axial_b_MHz": {"HSE06": 0.5, "DD-PBE0": 0.52, "r²SCAN": 0.5, "PBEsol": 0.56}, "principal_values_in_HSE06_MHz": [-4.29, -3.53, -2.4], "axis_of_b_in_HSE06": "0.68 0.26 0.68"}, {"nucleus": "¹³C", "count": 12, "place_Å": "3.58 -3.58 0.00", "from_the_nearest_atom_with_the_most_spin_Å": 5.06, "neighbours": "4 C at 1.52 to 1.54 Å", "spin_on_each_atom": {"HSE06": 0.006, "DD-PBE0": 0.006, "r²SCAN": 0.007, "PBEsol": 0.007}, "spin_in_its_sphere_in_HSE06": {"s": 0.001, "p": 0.004}, "isotropic_a_MHz": {"HSE06": 1.83, "DD-PBE0": 1.83, "r²SCAN": 2.13, "PBEsol": 1.81}, "core's_part_of_a_in_HSE06_MHz": -0.26, "axial_b_MHz": {"HSE06": 0.37, "DD-PBE0": 0.37, "r²SCAN": 0.41, "PBEsol": 0.39}, "principal_values_in_HSE06_MHz": [2.57, 1.51, 1.42], "axis_of_b_in_HSE06": "0.66 -0.66 0.34"}, {"nucleus": "¹³C", "count": 4, "place_Å": "2.67 -2.67 2.67", "from_the_nearest_atom_with_the_most_spin_Å": 4.62, "neighbours": "4 C at 1.54 Å", "spin_on_each_atom": {"HSE06": 0.002, "DD-PBE0": 0.002, "r²SCAN": 0.002, "PBEsol": 0.002}, "spin_in_its_sphere_in_HSE06": {"s": 0.001, "p": 0.001}, "isotropic_a_MHz": {"HSE06": 1.59, "DD-PBE0": 1.76, "r²SCAN": 2.18, "PBEsol": 2.61}, "core's_part_of_a_in_HSE06_MHz": -0.01, "axial_b_MHz": {"HSE06": 0.12, "DD-PBE0": 0.12, "r²SCAN": 0.12, "PBEsol": 0.12}, "principal_values_in_HSE06_MHz": [1.83, 1.47, 1.47], "axis_of_b_in_HSE06": "0.58 -0.58 0.58"}], "agreement_between_methods": {"about": "Each is against HSE06. The overlap is 1 − Σ|s − s′|/Σ(|s| + |s′|) over all atoms, and is 1 where their spins are the same. The counts and the mean are over the shells above that have a principal value of 5 MHz or more in HSE06, and the mean is of the changes' sizes, in the principal value whose axis lies nearest to that of HSE06's largest.", "DD-PBE0": {"overlap_of_the_atoms'_spins": 0.99, "shells_with_the_same_sign_of_a": "3 of 3", "same_strongest_shell": true, "mean_change_in_the_largest_principal_value_percent": 6}, "r²SCAN": {"overlap_of_the_atoms'_spins": 0.97, "shells_with_the_same_sign_of_a": "3 of 3", "same_strongest_shell": true, "mean_change_in_the_largest_principal_value_percent": 14}, "PBEsol": {"overlap_of_the_atoms'_spins": 0.95, "shells_with_the_same_sign_of_a": "3 of 3", "same_strongest_shell": false, "mean_change_in_the_largest_principal_value_percent": 28}}, "host_crystal": {"space_group": "Fd-3m", "primitive_cell_Å": ["0.0000 1.7799 -1.7799", "-1.7799 -1.7799 0.0000", "0.0000 1.7799 1.7799"], "supercell_matrix": [[-3, 0, 3], [-3, 0, -3], [-3, -6, -3]], "nearest_image_Å": 10.7}, "run_times": ["a rough start in PBEsol or PBEsol+U, an HSE06 relaxation, and the couplings in HSE06 and then in the three other methods, in VASP (216 atoms): 4,926 s on 16 vCPUs (AMD EPYC).", "a rough start in PBEsol or PBEsol+U and an HSE06 relaxation of the other state, in VASP (216 atoms): 6,570 s on 16 vCPUs (AMD EPYC)."]}